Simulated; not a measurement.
{"formula": "HgZnTe2", "space_group": "I-42d", "property": "pair of antisites", "of": {"defect": "Hg and Zn on each other's sites", "charge": 0}, "method": {"name": "r²SCAN+rVV10 supercell, relaxed in a fixed cell", "program": "dft", "known_error": "It wasn't checked against measurement; in our tests larger cells changed it by up to 0.52 eV, and may change it by more where the two atoms aren't neighbours or leave their sites."}, "notes": ["Two nearby atoms of unlike elements, from among Hg, Te and Zn, were exchanged in a supercell of 64 atoms that repeats every 12.6 Å, and all atoms were relaxed in the fixed cell.", "Only the neutral defect was calculated, though in a crystal with a gap a charged one may cost less.", "The values leave out spin–orbit coupling.", "The remaining notes are on the crystal's structure and ground state.", "The ground state's two gaps alone don't show whether spin–orbit coupling has inverted the bands.", "Without spin–orbit coupling, a narrow gap in r²SCAN+rVV10 of a compound of Sb, Te, Hg or Tl can be too wide as well as too narrow.", "With spin–orbit coupling a gap in r²SCAN+rVV10 is usually too narrow, unless the bands are inverted, so it needn't be nearer the real one than the gap without."], "structure": {"cell": {"a": 6.312, "c": 12.513}, "sites": [["Hg", "4a", 0, 0, 0], ["Zn", "4b", 0, 0, 0.5], ["Te", "8d", 0.2757, 0.25, 0.125]], "relaxed_in": "r²SCAN+rVV10", "starting_structure": "a calculated one from the Open Quantum Materials Database"}, "values": {"energy_to_exchange_two_nearby_atoms_eV": 0.11}, "ground_state": {"method": "r²SCAN+rVV10", "program": "dft", "energy_above_hull_meV_per_atom": 3, "magnetic_order": "none"}, "notes_on_the_results": {"notes": ["The cheapest pair is Hg–Zn (4.46 Å), whose exchange takes 0.11 eV.", "The mean distance to the atoms that were nearest to each site goes from 2.82 to 2.66 Å with Zn on Hg's site (4 Te) and from 2.63 to 2.80 Å with Hg on Zn's site (4 Te).", "The crystal's gap in r²SCAN+rVV10 is 0.59 eV, and the swap leaves no level deep in it, and no free electrons or holes.", "A learned potential (PET-OMat) gave DFT its first guesses, and found no other low minimum by pushing the atoms around this pair, leaving aside any in which it goes back. Also relaxed: Hg–Zn (4.44 Å), at the same energy. Further pairs were relaxed only with that potential, which puts Hg–Te (2.82 Å) and Te–Zn (2.63 Å) higher, though it can misrank them."]}, "run_times": {"this_property": ["The learned potential PET-OMat, relaxations of a supercell with an antisite pair (64 atoms, 4 defect positions): 37 s on 16 vCPUs (Intel Xeon).", "r²SCAN+rVV10 relaxation in a fixed cell, 3 runs (64 atoms, 9 k-points, 4 steps): 63 to 86 s each on 16 vCPUs (AMD EPYC), summing to 3.6 min.", "r²SCAN+rVV10 single point, 6 runs (64 atoms): from 85 s (9 k-points, spin-polarised) to 2.3 min (3×3×3 k-mesh) on 16 vCPUs (AMD EPYC), summing to 11 min.", "r²SCAN+rVV10 single point (8 atoms, 72 k-points): 8 s on 4 vCPUs (AMD EPYC).", "Together these used 4.0 vCPU-hours.", "Its runs, timed or not, include those on the perfect crystal."]}}